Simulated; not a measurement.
{"material": "amorphous Si₆₅N₁₈C₁₇ at 2.502 g/cm³", "nominal_atomic_percent": {"C": 17.0, "N": 18.0, "Si": 65.0}, "how_its_cells_were_made": "Learned potentials (NEPs) cooled 6 melts of about 100 atoms (starting temperature 3300 to 3700 K) at 7.3 to 31 K/ps, at the stated density. Of several coolings of each, the amorphous one of lowest energy was annealed by the learned potential PET-MAD. The amorphous ones were 1 from NEP89 and 5 from the NEP fitted to PBEsol. VASP, in r²SCAN+rVV10 without spin, then relaxed each glass's atoms at 0 K. Springs hindered gas molecules from forming while it was hot. The density is an input. So fast a quench leaves far more dangling bonds than a real film has, and the composition may really crystallise or unmix.", "cell": "Number 5 of 6. One cell's values scatter about the glass's.", "atoms_in_the_cell": {"C": 17, "N": 18, "Si": 65}, "structure": {"method": "A learned potential's quench, last relaxed in r²SCAN+rVV10 by our DFT code.", "cubic_cell_side_angstrom": 11.484, "positions_angstrom": {"C": [[4.17, 0.99, 1.37], [4.3, 4.08, 5.79], [1.78, 5.88, 3.04], [2.88, 6.34, 4.16], [7.69, 0.38, 2.93], [8.78, 0.17, 6.12], [5.68, 1.67, 7.1], [5.85, 7.94, 4.53], [3.96, 8.23, 2.56], [9.72, 3.19, 6.62], [0.66, 3.26, 8.25], [5.04, 2.12, 3.9], [6.23, 10.98, 5.12], [4.84, 11.28, 2.06], [3.42, 9.49, 5.54], [1.21, 3.8, 5.22], [9.49, 2.37, 4.08]], "N": [[5.65, 5.42, 3.12], [3.66, 6.0, 0.65], [6.13, 3.23, 1.46], [1.2, 8.69, 3.43], [7.46, 4.57, 4.9], [10.22, 5.03, 4.18], [0.17, 1.05, 5.64], [8.21, 6.81, 3.31], [10.49, 7.48, 5.09], [3.54, 3.71, 2.45], [2.98, 1.33, 5.84], [1.59, 7.86, 0.81], [6.76, 9.19, 2.07], [10.72, 7.02, 2.22], [1.94, 1.52, 3.36], [6.55, 4.64, 7.49], [4.42, 8.85, 0.07], [8.53, 9.32, 4.27]], "Si": [[8.82, 3.06, 8.32], [1.95, 6.2, 9.42], [11.09, 0.45, 10.43], [0.94, 1.53, 8.7], [4.1, 5.51, 10.49], [11.46, 4.03, 6.71], [10.66, 9.53, 10.56], [6.65, 10.48, 9.08], [9.0, 9.17, 8.88], [0.39, 4.52, 3.68], [6.91, 0.3, 6.71], [2.65, 4.9, 1.59], [7.12, 0.39, 11.06], [5.94, 4.87, 5.89], [9.08, 3.88, 4.97], [1.05, 0.51, 2.26], [6.37, 3.09, 8.24], [0.11, 10.04, 3.22], [5.87, 0.53, 3.45], [7.37, 8.3, 3.48], [0.59, 11.46, 6.98], [3.34, 7.71, 0.91], [2.77, 5.0, 5.56], [5.22, 8.67, 9.99], [4.66, 6.79, 3.52], [3.16, 1.41, 9.58], [10.07, 10.14, 1.29], [5.17, 9.55, 5.03], [3.5, 2.02, 2.8], [9.0, 1.26, 9.89], [9.93, 10.34, 6.99], [2.57, 0.98, 0.36], [11.28, 3.71, 1.5], [5.47, 2.03, 0.39], [0.57, 7.49, 10.92], [4.6, 0.32, 8.08], [10.62, 1.31, 1.17], [2.93, 11.13, 6.45], [8.3, 5.45, 11.4], [7.78, 3.79, 1.57], [9.71, 4.88, 9.61], [0.63, 4.29, 9.73], [4.65, 3.21, 9.99], [1.63, 3.32, 0.14], [1.54, 1.95, 5.02], [0.92, 7.38, 2.34], [3.74, 8.25, 7.15], [9.39, 6.83, 8.24], [7.11, 6.24, 7.96], [8.77, 1.85, 2.56], [9.95, 1.6, 5.6], [4.49, 2.3, 5.69], [8.0, 10.94, 4.53], [1.93, 6.67, 7.15], [5.03, 9.5, 1.68], [2.75, 8.36, 4.08], [6.31, 6.55, 10.15], [10.12, 9.16, 4.99], [7.74, 10.59, 1.55], [5.74, 7.18, 6.28], [7.37, 5.3, 3.32], [5.19, 3.75, 2.84], [10.42, 6.08, 0.73], [9.88, 6.62, 3.7], [11.06, 6.59, 6.56]]}}, "density": {"method": "It's an input.", "g_per_cm3": 2.5}, "pressure": {"method": "The static pressure at that density, in r²SCAN+rVV10 by our DFT code.", "known_error": "It was within 1.5 GPa of VASP's in 19 films. It depends on the quench, and isn't a prediction of a deposited film's stress.", "gpa": -3.8}, "thermal_conductivity": {"method": "Calculated by the harmonic theory of Allen and Feldman, in r²SCAN+rVV10 without spin, by our plane-wave PAW DFT code. That relaxed the cell's atoms again at its volume, to 0.003 eV/Å, and found its force constants by perturbation theory, at 500 eV and the k-point (¼, ¼, ¼). They were interpolated to 4×4×4 wavevectors. The long-ranged forces of the Born charges are left out in this cell, where the filled and empty levels at that k-point, which may be a defect's, lie within 0.5 eV, and the levels there are smeared by 0.05 eV. A mode's diffusivity sums its couplings to the others by the heat flux, and we gave that sum's delta function a Gaussian's standard deviation of 1.3 meV, which is four spacings of the lower half of the modes. The modes have Bose–Einstein statistics, and the structure is frozen at every temperature. Anharmonicity, the long free paths of sound waves, any electrons' heat and a film's interfaces are left out.", "known_error": "It failed its check, and can read far too low. For 17 films of silicon nitride, silicon and carbon at room temperature, it gave a median 0.7 of the measured value, and 0.4 to 1.0 for eight in ten. It told them apart no better than one constant does. Hydrogenated silicon came out at a third of the measured value, and a bulk diamond-like carbon at under a tenth. Three carbon films read 0.8 to 1.5 at room temperature, and 0.4 to 0.9 at 100 K.", "cautions": ["Some of these results are doubtful; see the notes after them."], "at_300_k_w_per_m_k": 0.889, "along_x_y_and_z_at_300_k_w_per_m_k": [1.05, 0.919, 0.697], "by_temperature_w_per_m_k": {"100 K": 0.444, "150 K": 0.638, "200 K": 0.76, "250 K": 0.838, "300 K": 0.889, "400 K": 0.949, "500 K": 0.98, "600 K": 0.999}, "notes_on_the_results": {"cautions": ["In this cell, halving or doubling the Gaussian changes the value at 100 K by 18%."]}}, "run_times": ["r²SCAN+rVV10 relaxation, perturbation theory and Allen–Feldman sums in our DFT code (100 atoms): 564 s on 16 vCPUs (AMD EPYC)."]}